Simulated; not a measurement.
{"formula": "RbK2BiSe3", "space_group": "P2_13", "property": "refractive index and optical absorption", "method": {"name": "r²SCAN with spin–orbit coupling, by independent particles, with the shift that would give HSE06's gap without the coupling, and without excitons, local fields or phonons", "program": "dft", "known_error": "In our tests it missed 15 measured gaps of compounds of Tl, Pb or Bi by 0.4 eV on average, mostly too low, and eight refractive indices were 4% too high."}, "notes": ["Each transition is smeared by 0.1 eV, which limits how well an onset is placed.", "The remaining notes are on the crystal's structure and ground state.", "Without spin–orbit coupling, the gap in r²SCAN+rVV10 of a compound of Pb, Bi or Po can be far wider than the real one, as it is in PbTe and Bi₂Te₃.", "With spin–orbit coupling a gap in r²SCAN+rVV10 is usually too narrow, so it needn't be nearer the real one than the gap without."], "caution": "Some of these results are doubtful; see the notes after them.", "values": {"refractive_index_at_long_wavelengths": 2.21, "electronic_permittivity": 4.89, "refractive_index_at_589_nm": 2.46, "abbe_number": null, "onset_of_direct_absorption_at_1_per_μm_eV": 2.64, "onset_above_band_gap_eV": 0.02, "onset_of_direct_absorption_at_10_per_μm_eV": 2.69, "direct_absorption_at_589_nm_per_μm": 0, "efficiency_of_an_ideal_solar_cell_0.5_μm_thick_by_direct_absorption_percent": 9.9}, "structure": {"cell": {"a": 9.823}, "sites": [["Rb", "4a", 0.0712, 0.0712, 0.0712], ["K", "4a", 0.3144, 0.3144, 0.3144], ["K", "4a", 0.8207, 0.8207, 0.8207], ["Bi", "4a", 0.5348, 0.5348, 0.5348], ["Se", "12b", 0.0021, 0.2253, 0.3935]], "relaxed_in": "r²SCAN+rVV10", "starting_structure": "a calculated one from the Materials Project"}, "ground_state": {"method": "r²SCAN+rVV10", "program": "dft", "energy_above_hull_meV_per_atom": 0, "magnetic_order": "none"}, "notes_on_the_results": {"notes": ["Every transition is moved up by 0.46 eV, which without the coupling would make the least direct gap 3.00 eV, as in HSE06. The coupling narrows r²SCAN's least direct gap by 0.36 eV, to 2.18 eV, which the shift makes 2.64 eV. It narrows r²SCAN's band gap by 0.38 eV, and the same change turns the 2.99 eV in HSE06 into 2.61 eV.", "Up to 10 eV, the mean ε₂, smoothed by 0.1 eV, has peaks of 4.0 at 2.9 eV, 4.0 at 3.9 eV, 4.5 at 5.0 eV and 6.5 at 6.6 eV.", "The index rises by 0.4458 from 656 to 486 nm, for an Abbe number of 3.3, which doesn't count, since the crystal absorbs at or near those wavelengths.", "Sunlight (AM1.5G) offers 4.9 mA/cm² above the band gap of 2.61 eV, of which a film 500 nm thick on a mirror, with no reflection at its front, absorbs 4.6. With only the radiative loss of a perfect absorber with that gap, a film's efficiency would be 9.9%.", "Without the coupling, by the same functional and shift, absorption would reach 1 per μm at 3.00 eV, which is 0.01 eV above its band gap of 2.99 eV; the index at 589 nm would be 2.38; the Abbe number would be 6.8; a film's efficiency would be 4.6%.", "The remaining notes are on the crystal's structure and ground state.", "The ground state's band edges weren't searched for again with spin–orbit coupling, so its gap with that may be too wide."]}, "run_times": {"this_property": ["r²SCAN single point, 2 runs (28 atoms): 24 s (3×3×3 k-mesh) and 51 s (54 k-points) on 4 vCPUs (AMD EPYC).", "r²SCAN single point with band energies, 3 runs (28 atoms, 3×3×3 k-mesh): from 21 s (bands at 13 k-points) to 29 s (bands at 19 k-points) on 16 vCPUs (AMD EPYC), summing to 77 s.", "HSE06 single point with band energies (28 atoms, 3×3×3 k-mesh, bands at 6 k-points): 1.9 min on 32 vCPUs (AMD EPYC).", "r²SCAN+SOC single point with band energies (28 atoms, 3×3×3 k-mesh, with a search for the band edges over many further k-points): 44 s on 16 vCPUs (AMD EPYC).", "r²SCAN+SOC single point with independent-particle optics (28 atoms, 3×3×3 k-mesh, 9×9×9 k-mesh for the optics, 684 bands): 16 min on 16 vCPUs (AMD EPYC).", "r²SCAN single point with independent-particle optics (28 atoms, 3×3×3 k-mesh, 9×9×9 k-mesh for the optics, 342 bands): 3.0 min on 16 vCPUs (AMD EPYC).", "r²SCAN single point with independent-particle optics (28 atoms, 3×3×3 k-mesh, 342 bands, k·p interpolation between the k-points): 1.8 min on 4 vCPUs (AMD EPYC).", "Together these used 6.8 vCPU-hours."]}}